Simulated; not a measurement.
{"formula": "BaPdSi", "space_group": "P2_1/c", "property": "Bader charges", "method": {"name": "r²SCAN, with Bader's analysis of the density", "program": "our DFT code", "known_error": "In our tests on over 100 crystals, our DFT code's and VASP's mean charges of an element differed by 0.01 e in the median, and by about 0.3 e at most, in perchlorates, where our DFT code's match a calculation with all the electrons."}, "notes": ["A Bader charge is not an oxidation state: in a salt it's usually smaller, and in an alloy it also counts how the atoms share the space.", "Our own script averages the atoms' charges, and gives any maximum of the density on a bond between two like atoms of a non-metal or metalloid to those atoms.", "Electrons between the atoms, as in an electride, count as an atom's unless the density has a maximum there."], "structure": {"cell": {"a": 6.679, "b": 6.698, "c": 7.91, "beta": 118.8}, "sites": [["Ba", "4e", 0.1862, 0.1348, 0.3809], ["Pd", "4e", 0.3995, 0.6076, 0.3235], ["Si", "4e", 0.3094, 0.6464, 0.5827]], "relaxed_in": "r²SCAN", "starting_structure": "a guess, made by putting other elements into a known structure and scaling its cell"}, "values": {"mean_charges_e": {"Ba": 1.26, "Pd": -1.09, "Si": -0.17}, "mean_basin_volumes_Å3": {"Ba": 28.1, "Pd": 25.3, "Si": 24.1}}, "ground_state": {"method": "r²SCAN", "program": "our DFT code", "energy_above_hull_meV_per_atom": 43, "magnetic_order": "none"}, "notes_on_the_results": {"notes": ["The remaining notes are on the crystal's structure and ground state.", "The crystal lies 43 meV per atom above another structure of this formula, one from the Materials Project in space group P2_13."]}, "run_times": {"this_property": ["Our DFT code, r²SCAN single point with Bader charges (12 atoms, 300 k-points): 18 s on 16 vCPUs (AMD EPYC)."]}}